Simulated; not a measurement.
{"material": "amorphous SiO₂/largely crystalline HfO₂ with an oxide layer of 50% Ba and 50% V", "family": "dipole layers between amorphous silica and largely crystalline hafnia", "design": {"dopant": "Ba", "codopant": "V", "share": 50}, "added_cations_1e14_per_cm2": {"Ba": 3.63, "V": 3.63}, "method": "Learned potentials made this structure. NEP89 quenched the two films, and PET-MAD relaxed them, and then, with every mass set to 25 u, melted the middle of the stack at 5000 K, held it at 3200 K for 4.5 ps, cooled it to 1400 K in 9 ps and then to 100 K, and relaxed it. r²SCAN at 500 eV (PAW, Γ point, dipole correction) then relaxed it for up to 12 steps, towards 0.12 eV/Å. Atoms tagged 0 stayed where the potentials put them, and those tagged 2 moved as one body. The undoped stacks' and crystalline oxides' values were calculated beforehand in the DFT code, with the same PAW files. A threshold shift is the vacuum step of a blank, which is the same stack with a layer of HfO₂, less this stack's.", "check_against_measurements": "This method missed its check: for six elements, differences between mean shifts were 0.32 V off, where 0.25 was allowed and predicting no change gives 0.44. That supports a large change's direction, and not its size. The other quantities are unchecked. No measured shift was compared for Ba. No measured shift was compared for V.", "limits": "There is no silicon channel, gate metal or fixed charge, and the layer was put at the interface by hand. The potentials have no explicit long-range electrostatics. PET-MAD's energies favour large dipoles more than r²SCAN's do, so it probably exaggerates differences between layers. The slab's free faces can set its gap. The melt's height is fixed by an assumed volume for each oxide, which the added thickness mostly repeats.", "note": "This is one small glass. Its step scatters from glass to glass by 0.6 to 1.2 V, depending on the layer, so only the mean of many is a prediction. A state's shares are as the DFT code divides it among the atoms, and another division would give other shares.", "zero_of_the_shifts": "The blank only adds HfO₂ to HfO₂, which should shift nothing, yet its vacuum step lies 0.26 ± 0.05 V from that of the stack with no layer, for an unknown cause. So the zero of these shifts is unsure by about that much, and those from the blank were mostly more negative than the measured ones.", "threshold_shift_of_all_cells_V": {"mean": -0.621, "standard_error": 0.083, "cells": 127, "mean_from_the_stack_with_no_layer": -0.362}, "r2SCAN": {"vacuum_step_hafnia_less_silica_eV": -0.346, "slab_gap_eV": 1.215, "highest_filled_state_shares": {"Si": 0.0, "O": 0.92, "Hf": 0.06, "V": 0.01, "Ba": 0.01}, "lowest_empty_state_shares": {"Si": 0.01, "O": 0.23, "Hf": 0.01, "V": 0.75, "Ba": 0.0}, "threshold_shift_V": -1.495, "largest_force_left_eV_per_angstrom": 0.081, "dopants": {"Ba": {"effective_coordination_number": 5.23, "oxygen_bond_angstrom": 2.658, "share_of_its_oxygens_on_Si": 0.19, "share_of_its_oxygens_on_Hf": 0.38}, "V": {"effective_coordination_number": 4.16, "oxygen_bond_angstrom": 1.757, "share_of_its_oxygens_on_Si": 0.18, "share_of_its_oxygens_on_Hf": 0.47}}, "Si_O_Si_bridges": 46, "oxygens_on_one_Si": 4, "O_O_bonds": 0}, "structure_from_the_learned_potentials": {"cell_angstrom": [10.5, 10.5, 30.0], "elements": "Si O O O O Si Si O O O Si O Si O O Si Si O Si Si O O O O O O O Si O O Si O O O O O O O Si O Si Si O O Si O Si O O O O Si O O O O Si O O O Si O O Si O O Si O O Si Si Si O O O O Hf O O Hf Hf O O O O O Hf O O O O O Hf O O O Hf O O O O O O Hf O O Hf Hf Hf O O O O O Hf O O Hf Hf Hf O O Hf O O Hf O O O O Hf Hf O O Hf O Hf O Hf Hf O Hf Hf O O O O O O V O Ba Ba O V O V O O O Ba O Ba O O V", "tags": "1111101001001000110101010100110100111100100110101001001000011110010110111121112112111211121211222122111121221212211111122222212121221122221222221111111111111111111111", "positions_angstrom": [[8.324, 2.3, 14.351], [6.72, 8.018, 12.239], [1.928, 8.397, 11.332], [7.812, 8.738, 17.15], [8.392, 3.866, 14.9], [1.683, 9.349, 5.977], [9.189, 6.886, 9.661], [3.358, 4.165, 8.573], [4.925, 0.256, 5.735], [8.67, 8.134, 10.581], [9.61, 0.079, 6.162], [5.833, 0.377, 8.202], [3.389, 1.993, 11.508], [0.012, 7.313, 8.854], [5.95, 8.423, 5.405], [5.747, 9.278, 8.471], [8.351, 2.066, 10.076], [2.489, 3.268, 11.936], [7.364, 8.308, 6.249], [6.153, 1.438, 12.189], [2.105, 6.207, 7.82], [0.233, 4.361, 12.424], [8.967, 1.576, 5.983], [8.34, 1.298, 15.572], [4.511, 8.769, 7.526], [5.526, 9.0, 10.042], [7.072, 8.589, 7.833], [4.584, 9.181, 5.932], [9.407, 0.97, 10.635], [2.91, 0.457, 11.792], [1.116, 0.447, 8.282], [4.852, 2.374, 12.077], [8.209, 4.13, 6.674], [3.106, 8.949, 5.254], [8.108, 4.88, 12.7], [2.469, 5.969, 12.363], [8.844, 3.487, 10.618], [6.97, 1.635, 10.818], [8.014, 2.541, 6.906], [8.266, 6.064, 8.574], [8.31, 8.268, 12.187], [0.682, 6.831, 7.449], [0.907, 7.991, 6.371], [0.501, 10.319, 12.283], [5.524, 8.905, 11.662], [1.533, 2.036, 8.267], [9.572, 0.526, 12.199], [8.243, 2.182, 8.477], [1.53, 4.955, 10.164], [2.145, 10.183, 7.289], [6.48, 2.259, 6.498], [1.699, 10.01, 11.266], [10.131, 0.107, 7.719], [10.202, 5.732, 6.793], [6.848, 1.991, 13.562], [7.892, 6.78, 6.08], [8.597, 5.654, 7.024], [3.987, 2.076, 7.307], [8.492, 9.428, 5.842], [9.628, 5.895, 10.816], [1.671, 4.634, 11.748], [3.528, 6.572, 10.032], [9.378, 1.823, 13.162], [5.31, 1.259, 6.939], [0.48, 10.253, 5.283], [3.554, 1.961, 9.899], [3.064, 2.584, 8.505], [1.326, 10.352, 9.751], [4.247, 8.03, 12.171], [2.675, 5.5, 9.14], [3.041, 7.231, 11.449], [9.299, 4.598, 11.67], [2.004, 9.31, 19.808], [5.695, 0.068, 18.882], [1.954, 9.256, 22.932], [3.806, 7.876, 20.858], [4.068, 9.254, 19.318], [7.036, 4.009, 17.317], [8.953, 9.256, 22.931], [9.016, 4.316, 17.13], [2.101, 4.073, 20.304], [3.705, 8.93, 24.745], [3.689, 5.23, 21.136], [7.066, 10.455, 21.132], [8.807, 3.533, 19.207], [1.95, 1.283, 22.731], [1.962, 0.866, 20.598], [0.098, 0.33, 21.159], [7.126, 2.534, 20.779], [5.454, 4.004, 22.931], [0.321, 5.101, 21.079], [8.954, 4.008, 22.934], [7.433, 9.579, 19.403], [8.657, 7.958, 19.291], [3.703, 1.237, 24.685], [0.202, 6.489, 24.695], [3.705, 10.369, 23.214], [3.279, 2.518, 20.83], [7.204, 6.488, 24.69], [1.955, 4.008, 22.929], [3.338, 1.928, 14.108], [8.727, 0.623, 19.075], [3.661, 7.944, 17.848], [1.811, 7.47, 20.721], [0.206, 3.678, 24.744], [5.308, 5.537, 18.908], [5.453, 7.784, 24.321], [0.203, 10.371, 23.215], [6.772, 3.964, 19.257], [7.202, 3.678, 24.746], [10.46, 8.263, 17.091], [0.203, 8.932, 24.744], [8.951, 1.284, 22.734], [3.9, 0.015, 21.121], [5.393, 1.425, 20.599], [3.441, 5.72, 16.038], [9.401, 5.923, 18.413], [9.17, 1.874, 20.504], [9.254, 6.327, 20.482], [8.953, 7.784, 24.321], [8.955, 6.535, 22.737], [3.705, 6.488, 24.693], [5.453, 2.532, 24.32], [5.451, 1.283, 22.734], [0.203, 1.238, 24.687], [5.32, 6.554, 20.671], [7.202, 8.929, 24.745], [3.796, 10.037, 15.537], [5.451, 6.531, 22.737], [4.814, 2.166, 16.663], [8.954, 2.533, 24.32], [1.953, 7.785, 24.324], [10.421, 3.172, 16.78], [7.237, 5.544, 20.864], [0.204, 5.123, 23.222], [5.455, 9.254, 22.928], [3.704, 5.122, 23.219], [7.204, 1.237, 24.691], [3.57, 5.921, 17.931], [7.204, 5.12, 23.219], [1.952, 6.535, 22.74], [1.954, 2.533, 24.317], [7.205, 10.371, 23.217], [3.703, 3.679, 24.744], [1.316, 0.046, 14.907], [8.945, 6.203, 15.946], [3.227, 0.809, 18.762], [0.753, 2.485, 20.032], [2.955, 3.849, 18.374], [3.651, 2.262, 17.845], [5.664, 10.383, 12.341], [2.202, 8.024, 15.428], [6.264, 10.42, 15.889], [1.989, 6.09, 19.252], [9.036, 7.554, 17.466], [10.434, 7.779, 21.017], [2.742, 0.865, 15.236], [5.937, 8.172, 19.687], [2.327, 1.867, 16.672], [5.195, 2.734, 19.094], [4.908, 4.021, 14.767], [8.928, 7.27, 13.328], [10.389, 0.77, 17.056], [6.677, 6.167, 14.524], [8.523, 9.84, 12.596], [8.21, 5.826, 14.285]]}, "structure_after_r2SCAN": {"cell_angstrom": [10.5, 10.5, 30.0], "elements": "Si O O O O Si Si O O O Si O Si O O Si Si O Si Si O O O O O O O Si O O Si O O O O O O O Si O Si Si O O Si O Si O O O O Si O O O O Si O O O Si O O Si O O Si O O Si Si Si O O O O Hf O O Hf Hf O O O O O Hf O O O O O Hf O O O Hf O O O O O O Hf O O Hf Hf Hf O O O O O Hf O O Hf Hf Hf O O Hf O O Hf O O O O Hf Hf O O Hf O Hf O Hf Hf O Hf Hf O O O O O O V O Ba Ba O V O V O O O Ba O Ba O O V", "tags": "1111101001001000110101010100110100111100100110101001001000011110010110111121112112111211121211222122111121221212211111122222212121221122221222221111111111111111111111", "positions_angstrom": [[8.317, 1.957, 14.294], [6.68, 7.875, 12.262], [1.906, 8.282, 11.236], [7.896, 8.186, 17.103], [8.475, 3.498, 14.84], [1.683, 9.349, 5.977], [9.224, 6.783, 9.682], [3.358, 4.165, 8.573], [4.925, 0.256, 5.735], [8.685, 7.943, 10.674], [9.61, 0.079, 6.162], [5.833, 0.377, 8.202], [3.354, 1.882, 11.529], [0.012, 7.313, 8.854], [5.95, 8.423, 5.405], [5.747, 9.278, 8.471], [8.395, 1.932, 10.065], [2.491, 3.187, 11.974], [7.364, 8.308, 6.249], [6.164, 1.404, 12.12], [2.105, 6.207, 7.82], [0.31, 4.382, 12.492], [8.967, 1.576, 5.983], [8.307, 0.869, 15.435], [4.511, 8.769, 7.526], [5.556, 8.9, 10.012], [7.072, 8.589, 7.833], [4.584, 9.181, 5.932], [9.128, 0.58, 10.592], [2.961, 0.298, 11.65], [1.116, 0.447, 8.282], [4.81, 2.26, 12.117], [8.209, 4.13, 6.674], [3.106, 8.949, 5.254], [8.149, 4.495, 12.596], [2.553, 5.924, 12.378], [9.288, 3.144, 10.62], [6.948, 1.852, 10.791], [8.014, 2.541, 6.906], [8.266, 6.064, 8.574], [8.29, 7.992, 12.272], [0.682, 6.831, 7.449], [0.907, 7.991, 6.371], [0.521, 10.246, 12.194], [5.559, 8.825, 11.628], [1.533, 2.036, 8.267], [9.513, 0.242, 12.151], [8.243, 2.182, 8.477], [1.574, 4.938, 10.201], [2.145, 10.183, 7.289], [6.48, 2.259, 6.498], [1.702, 9.895, 11.197], [10.131, 0.107, 7.719], [10.202, 5.732, 6.793], [6.83, 1.842, 13.526], [7.892, 6.78, 6.08], [8.597, 5.654, 7.024], [3.987, 2.076, 7.307], [8.492, 9.428, 5.842], [9.614, 5.662, 10.723], [1.738, 4.591, 11.782], [3.575, 6.535, 10.018], [9.34, 1.565, 13.066], [5.31, 1.259, 6.939], [0.48, 10.253, 5.283], [3.534, 1.97, 9.912], [3.064, 2.584, 8.505], [1.28, 10.3, 9.716], [4.233, 8.039, 12.14], [2.675, 5.5, 9.14], [3.072, 7.184, 11.429], [9.418, 4.376, 11.635], [1.954, 8.529, 19.671], [5.667, -0.71, 18.712], [1.899, 8.406, 22.774], [3.763, 7.064, 20.714], [4.045, 8.465, 19.188], [7.052, 3.282, 17.193], [8.898, 8.406, 22.772], [9.031, 3.692, 17.054], [2.037, 3.274, 20.186], [3.649, 8.08, 24.587], [3.662, 4.389, 20.976], [6.999, 9.648, 20.978], [8.782, 2.94, 19.152], [1.895, 0.433, 22.572], [1.904, 0.057, 20.432], [0.035, -0.478, 20.995], [7.087, 1.743, 20.611], [5.398, 3.154, 22.773], [0.253, 4.208, 20.944], [8.899, 3.158, 22.776], [7.4, 8.795, 19.247], [8.556, 7.137, 19.202], [3.648, 0.387, 24.527], [0.147, 5.639, 24.537], [3.65, 9.519, 23.056], [3.21, 1.702, 20.655], [7.149, 5.638, 24.532], [1.9, 3.158, 22.771], [3.149, 1.446, 13.956], [8.653, -0.08, 18.93], [3.591, 7.197, 17.701], [1.75, 6.73, 20.61], [0.151, 2.828, 24.586], [5.218, 4.76, 18.736], [5.398, 6.934, 24.163], [0.147, 9.521, 23.057], [6.71, 3.197, 19.114], [7.147, 2.828, 24.588], [10.528, 7.643, 17.072], [0.148, 8.082, 24.586], [8.896, 0.434, 22.576], [3.859, -0.794, 20.96], [5.367, 0.615, 20.458], [3.283, 5.044, 15.933], [9.588, 5.282, 18.24], [9.146, 1.107, 20.384], [9.213, 5.437, 20.309], [8.898, 6.934, 24.163], [8.9, 5.685, 22.578], [3.65, 5.638, 24.535], [5.398, 1.682, 24.162], [5.396, 0.433, 22.576], [0.148, 0.388, 24.529], [5.267, 5.756, 20.518], [7.146, 8.079, 24.587], [3.878, 9.491, 15.263], [5.396, 5.681, 22.579], [4.711, 1.529, 16.502], [8.898, 1.683, 24.162], [1.897, 6.935, 24.166], [10.407, 2.53, 16.693], [7.164, 4.744, 20.693], [0.149, 4.273, 23.063], [5.399, 8.404, 22.77], [3.649, 4.272, 23.061], [7.149, 0.387, 24.533], [3.452, 5.178, 17.828], [7.149, 4.27, 23.061], [1.897, 5.685, 22.582], [1.898, 1.683, 24.158], [7.15, 9.521, 23.059], [3.648, 2.829, 24.586], [1.338, -0.628, 14.764], [8.869, 5.74, 15.88], [3.206, 0.002, 18.597], [0.695, 1.666, 19.84], [2.887, 3.087, 18.241], [3.61, 1.515, 17.758], [5.789, 10.324, 12.187], [2.289, 7.416, 15.35], [6.293, 9.938, 15.928], [1.92, 5.322, 19.168], [9.096, 6.928, 17.389], [10.364, 6.896, 20.887], [2.727, 0.266, 15.071], [5.886, 7.393, 19.531], [2.262, 1.089, 16.581], [5.146, 1.929, 18.94], [4.785, 3.449, 14.721], [8.821, 6.899, 13.346], [10.328, 0.099, 16.886], [6.595, 5.61, 14.437], [8.625, 9.515, 12.742], [8.155, 5.371, 14.234]]}, "run_times": ["melt and quench of 2 cells with the learned potential PET-MAD, 64 runs (166 atoms): 2,913 to 5,235 s each on 4 vCPUs (AMD EPYC, Intel Xeon).", "r²SCAN relaxation, 128 runs (166 atoms): 122 to 1,188 s each on 16 vCPUs (AMD EPYC, Intel Xeon).", "HSE06 single point, 4 runs (166 atoms): 581 to 1,053 s each on 16 vCPUs (AMD EPYC)."]}